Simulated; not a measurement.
{"formula": "Ba2CaMgAl2F14", "space_group": "C2/c", "property": "lattice thermal conductivity", "of": {"temperature_K": 300}, "method": {"name": "the phonons' Boltzmann equation with three-phonon, four-phonon and isotope scattering, and wave-like tunnelling between branches, on forces from r²SCAN", "program": "The DFT code, phono3py 4.13 and FourPhonon 1.3, with our own scripts for the force constants", "known_error": "In our test of r²SCAN near 300 K on 44 crystals that are bonded in three dimensions, it lay typically 13% above single crystals' measured values and 50% above polycrystals', and one in ten was off by a factor of 2."}, "notes": ["The conductivity is a mean over directions, for the perfect lattice as it is at 0 K, whether or not that survives to this temperature.", "The force constants were fitted to the forces in 70 randomly displaced supercells, with Born charges found by perturbation theory with r²SCAN.", "The strongest bonds set the cubic forces' share, which says little of a loosely held atom.", "The carriers' medians are weighted by the heat that each mode carries, and that of the free path needn't be the product of the other two. These medians follow whichever modes still carry the heat, so more scattering can raise them.", "Branches are counted from the lowest at each wavevector.", "The phonons' mesh has 126 wavevectors, and a listed mode's share of the heat is that of all its equivalent wavevectors together. The modes nearest Γ also stand for the longer waves that the mesh misses, so their shares, and those of the lowest frequencies, depend on the mesh.", "Tunnelling between branches is in the conductivity, and is left out of the shares of the heat and of the medians.", "The grains' walls are taken to scatter every phonon. The values by axis within one grain have the bulk crystal's tunnelling.", "An element's sites are numbered in the order in which the structure lists them.", "Wavevectors q are in the reciprocal axes of the conventional cell.", "The remaining notes are on the crystal's structure and ground state.", "The gap of a halide in r²SCAN is typically 25 to 35% too narrow, by our tests."], "structure": {"cell": {"a": 13.57, "b": 5.198, "c": 14.58, "beta": 92.08}, "sites": [["Ba", "8f", 0.192, 0.4618, 0.1179], ["Ca", "4e", 0, 0.938, 0.25], ["Mg", "4a", 0, 0, 0], ["Al", "8f", 0.116, 0.4949, 0.3785], ["F", "8f", 0.0072, 0.4403, 0.6592], ["F", "8f", 0.0663, 0.0522, 0.1192], ["F", "8f", 0.0783, 0.3124, 0.4765], ["F", "8f", 0.1124, 0.2114, 0.9492], ["F", "8f", 0.1271, 0.218, 0.3063], ["F", "8f", 0.1587, 0.3017, 0.7847], ["F", "8f", 0.2406, 0.459, 0.422]], "relaxed_in": "r²SCAN", "starting_structure": "a measured one from the Crystallography Open Database"}, "values": {"conductivity_W_per_m_K": 1.5, "conductivity_by_axis_W_per_m_K": {"a": 1.4, "b": 1.8, "c": 1.4}, "isotopically_pure_conductivity_W_per_m_K": 1.5, "conductivity_in_100_nm_grains_W_per_m_K": 1.4, "conductivity_by_axis_within_one_100_nm_grain_W_per_m_K": {"a": 1.2, "b": 1.6, "c": 1.2}, "frequency_below_which_heat_is_carried_in_100_nm_grains_cm-1": {"50%": 54, "90%": 316}, "percent_of_heat_by_the_lowest_three_branches_in_100_nm_grains": 52, "lattice_thermal_diffusivity_mm2_per_s": 0.58, "isochoric_heat_capacity_MJ_per_m3_K": 2.64, "heat_carriers": {"median_free_path_nm": 14, "median_speed_km_per_s": 2.3, "median_lifetime_ps": 5.1, "percent_of_heat_capacity_that_carries_half_the_heat": 0.53}, "frequency_below_which_heat_is_carried_cm-1": {"50%": 49, "90%": 260}, "percent_of_heat_by_frequency_cm-1": {"0 to 50": 51, "50 to 100": 29, "100 to 150": 6, "150 to 200": 2, "200 to 250": 1, "250 to 300": 1, "300 to 350": 2, "350 to 400": 1, "400 to 450": 1, "over 450": 4}, "percent_of_heat_by_branch": {"1": 24, "2": 22, "3": 11, "4": 5, "5": 9, "6": 1, "7 to 120": 27}, "modes_that_carry_the_most_heat": [{"branch": 1, "at": "q = (1/3, 0, 0)", "equivalent_wavevectors": 2, "frequency_cm-1": 21, "speed_km_per_s": 2.6, "lifetime_ps": 26, "percent_of_heat": 4.0}, {"branch": 3, "at": "q = (1/3, 0, 0)", "equivalent_wavevectors": 2, "frequency_cm-1": 41, "speed_km_per_s": 4.6, "lifetime_ps": 8.3, "percent_of_heat": 3.9}, {"branch": 1, "at": "q = (0, 0, 1/3)", "equivalent_wavevectors": 2, "frequency_cm-1": 20, "speed_km_per_s": 2.6, "lifetime_ps": 26, "percent_of_heat": 3.5}, {"branch": 5, "at": "q = (0, 1/7, 1/3)", "equivalent_wavevectors": 4, "frequency_cm-1": 59, "speed_km_per_s": 3.9, "lifetime_ps": 5.1, "percent_of_heat": 3.1}, {"branch": 3, "at": "q = (0, 1/7, 0)", "equivalent_wavevectors": 2, "frequency_cm-1": 47, "speed_km_per_s": 4.3, "lifetime_ps": 6.2, "percent_of_heat": 2.9}, {"branch": 2, "at": "q = (0, 0, 1/3)", "equivalent_wavevectors": 2, "frequency_cm-1": 22, "speed_km_per_s": 2.7, "lifetime_ps": 18, "percent_of_heat": 2.9}, {"branch": 1, "at": "q = (1/3, 1/7, 0)", "equivalent_wavevectors": 4, "frequency_cm-1": 32, "speed_km_per_s": 2.3, "lifetime_ps": 13, "percent_of_heat": 2.7}, {"branch": 2, "at": "q = (0, 1/7, 0)", "equivalent_wavevectors": 2, "frequency_cm-1": 27, "speed_km_per_s": 2.9, "lifetime_ps": 12, "percent_of_heat": 2.6}], "heat_capacity_weighted_anharmonic_linewidth_percent_of_frequency": 3.2, "cubic_forces_at_classical_thermal_displacements_percent_of_harmonic": 17, "four_phonon_percent_of_heat_carrying_phonons_scattering": 9, "tunnelling_percent_of_conductivity": 30}, "ground_state": {"method": "r²SCAN", "program": "dft", "energy_above_hull_meV_per_atom": 0, "magnetic_order": "none"}, "notes_on_the_results": {"notes": ["The conductivity would be 7% higher without four-phonon scattering, and 1% lower in the relaxation-time approximation.", "Our own correction for the longest sound waves, which phono3py's mesh samples poorly, gives 13% of the conductivity.", "Tunnelling isn't calculated again for the mean values without four-phonon scattering, with one isotope of each element and in grains, but is held at 0.46 W/(m K).", "By the fitted force constants, the lowest optical mode at Γ is 49 cm⁻¹, moving the atoms mostly along a, with 46% of its kinetic energy on F (11% on F7) and 42% on Ba; and the lowest mode of the waves that double the cell, at q = (0, 0, 1/2), is 29 cm⁻¹, moving the atoms mostly along a, with 46% of its kinetic energy on Ba and 38% on F. Under 40 cm⁻¹ the fit can be off by tens of cm⁻¹, and can hide a weak instability.", "A separate calculation of its harmonic spectrum, by frozen waves, found no imaginary mode at its own wavevectors."]}, "run_times": {"this_property": ["Drawing of randomly displaced supercells: 5 s on 4 vCPUs (Intel Xeon).", "r²SCAN single point, 74 runs: from 12 s (120 atoms, 3 k-points) to 42 s (200 atoms, 3 k-points) on 16 vCPUs (AMD EPYC), summing to 29 min.", "r²SCAN DFPT permittivity and Born charges with their ground state (40 atoms, 24 k-points, further k-points of its own for the field's response): 26 s on 16 vCPUs (AMD EPYC).", "phono3py and FourPhonon, phonon Boltzmann transport with three-phonon scattering and randomly sampled four-phonon processes, after a fit of force constants to given forces (40 atoms, 126 three-phonon q-points): 19 min on 16 vCPUs (AMD EPYC).", "Together these used 13 vCPU-hours."]}}